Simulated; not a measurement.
{"formula": "BaSrTe2", "space_group": "P4/mmm", "property": "lattice thermal conductivity", "of": {"temperature_K": 300}, "method": {"name": "the phonons' Boltzmann equation with three-phonon, four-phonon and isotope scattering, and wave-like tunnelling between branches, on forces from r²SCAN+rVV10", "program": "The DFT code, phono3py 4.13 and FourPhonon 1.3, with our own scripts for the force constants", "known_error": "In our test of r²SCAN near 300 K on 44 crystals that are bonded in three dimensions, it lay typically 13% above single crystals' measured values and 50% above polycrystals', and one in ten was off by a factor of 2."}, "notes": ["Ba and Sr are ordered here on sites with like surroundings, over which a real sample may mix them at random. The conductivity is the ordered model's. Scattering by disorder is left out, so the disordered alloy's may be several times lower, above all where it mixes unlike masses.", "The conductivity is a mean over directions, for the perfect lattice as it is at 0 K, whether or not that survives to this temperature.", "The force constants were fitted to the forces in 96 randomly displaced supercells, with Born charges found by perturbation theory with r²SCAN.", "The strongest bonds set the cubic forces' share, which says little of a loosely held atom.", "The carriers' medians are weighted by the heat that each mode carries, and that of the free path needn't be the product of the other two. These medians follow whichever modes still carry the heat, so more scattering can raise them.", "Branches are counted from the lowest at each wavevector.", "The phonons' mesh has 3,757 wavevectors, and a listed mode's share of the heat is that of all its equivalent wavevectors together. The modes nearest Γ also stand for the longer waves that the mesh misses, so their shares, and those of the lowest frequencies, depend on the mesh. The four-phonon rates are sampled at random, so the lifetime and share of a mode that is scattered mostly that way can be far off.", "Tunnelling between branches is in the conductivity, and is left out of the shares of the heat and of the medians.", "The grains' walls are taken to scatter every phonon. The values by axis within one grain include tunnelling.", "An element's sites are numbered in the order in which the structure lists them.", "Wavevectors q are in the reciprocal axes of the conventional cell.", "The values leave out spin–orbit coupling.", "The remaining notes are on the crystal's structure and ground state.", "The gap in r²SCAN+rVV10 is typically 20 to 30% too narrow, by our tests.", "With spin–orbit coupling a gap in r²SCAN+rVV10 is usually too narrow, so it needn't be nearer the real one than the gap without."], "caution": "The crystal's structure or ground state is in some doubt; see the notes after the results.", "structure": {"cell": {"a": 4.848, "c": 6.855}, "sites": [["Ba", "1a", 0, 0, 0], ["Sr", "1d", 0.5, 0.5, 0.5], ["Te", "1b", 0, 0, 0.5], ["Te", "1c", 0.5, 0.5, 0]], "relaxed_in": "r²SCAN+rVV10", "starting_structure": "a calculated one from the Alexandria database"}, "values": {"conductivity_W_per_m_K": 6.4, "conductivity_by_axis_W_per_m_K": {"a": 6.7, "b": 6.7, "c": 6.0}, "isotopically_pure_conductivity_W_per_m_K": 6.6, "conductivity_in_100_nm_grains_W_per_m_K": 4.4, "conductivity_by_axis_within_one_100_nm_grain_W_per_m_K": {"a": 4.6, "b": 4.6, "c": 4.0}, "frequency_below_which_heat_is_carried_in_100_nm_grains_cm-1": {"50%": 57, "90%": 85}, "percent_of_heat_by_the_lowest_three_branches_in_100_nm_grains": 57, "lattice_thermal_diffusivity_mm2_per_s": 6.4, "isochoric_heat_capacity_MJ_per_m3_K": 1.01, "heat_carriers": {"median_free_path_nm": 30, "median_speed_km_per_s": 1.7, "median_lifetime_ps": 15, "percent_of_heat_capacity_that_carries_half_the_heat": 7.7}, "frequency_below_which_heat_is_carried_cm-1": {"50%": 51, "90%": 80}, "percent_of_heat_by_frequency_cm-1": {"0 to 10": 8, "10 to 20": 9, "20 to 30": 8, "30 to 40": 10, "40 to 50": 14, "50 to 60": 16, "60 to 70": 14, "70 to 80": 11, "80 to 90": 4, "90 to 100": 1, "over 100": 4}, "percent_of_heat_by_branch": {"1": 31, "2": 20, "3": 14, "4": 13, "5": 10, "6": 8, "7 to 12": 5}, "modes_that_carry_the_most_heat": [{"branch": 1, "at": "q = (1/17, 0, 0)", "equivalent_wavevectors": 4, "frequency_cm-1": 7, "speed_km_per_s": 1.6, "lifetime_ps": 1100, "percent_of_heat": 2.5}, {"branch": 1, "at": "q = (1/17, 1/17, 1/13)", "equivalent_wavevectors": 8, "frequency_cm-1": 11, "speed_km_per_s": 1.6, "lifetime_ps": 510, "percent_of_heat": 1.6}, {"branch": 1, "at": "q = (0, 0, 1/13)", "equivalent_wavevectors": 2, "frequency_cm-1": 6, "speed_km_per_s": 1.6, "lifetime_ps": 1500, "percent_of_heat": 1.4}, {"branch": 2, "at": "q = (0, 0, 1/13)", "equivalent_wavevectors": 2, "frequency_cm-1": 6, "speed_km_per_s": 1.6, "lifetime_ps": 1500, "percent_of_heat": 1.4}, {"branch": 1, "at": "q = (1/17, 1/17, 0)", "equivalent_wavevectors": 4, "frequency_cm-1": 9, "speed_km_per_s": 1.6, "lifetime_ps": 660, "percent_of_heat": 1.1}, {"branch": 2, "at": "q = (1/17, 1/17, 0)", "equivalent_wavevectors": 4, "frequency_cm-1": 9, "speed_km_per_s": 1.6, "lifetime_ps": 620, "percent_of_heat": 1.1}, {"branch": 3, "at": "q = (1/17, 0, 1/13)", "equivalent_wavevectors": 8, "frequency_cm-1": 18, "speed_km_per_s": 3.4, "lifetime_ps": 52, "percent_of_heat": 0.8}, {"branch": 1, "at": "q = (1/17, 1/17, 2/13)", "equivalent_wavevectors": 8, "frequency_cm-1": 15, "speed_km_per_s": 1.6, "lifetime_ps": 290, "percent_of_heat": 0.8}], "heat_capacity_weighted_anharmonic_linewidth_percent_of_frequency": 1.1, "cubic_forces_at_classical_thermal_displacements_percent_of_harmonic": 20, "four_phonon_percent_of_heat_carrying_phonons_scattering": 17, "tunnelling_percent_of_conductivity": 1}, "ground_state": {"method": "r²SCAN+rVV10", "program": "dft", "energy_above_hull_meV_per_atom": 24, "magnetic_order": "none"}, "notes_on_the_results": {"notes": ["The conductivity would be 30% higher without four-phonon scattering, and 2% lower in the relaxation-time approximation.", "Our own correction for the longest sound waves, which phono3py's mesh samples poorly, gives 5% of the conductivity.", "By the fitted force constants, the lowest optical mode at Γ is 44 cm⁻¹, moving the atoms mostly perpendicular to c, with 58% of its kinetic energy on Te (38% on Te1 and 20% on Te2), 25% on Ba and 17% on Sr; and the lowest mode of the waves that double the cell, at Z, is 31 cm⁻¹, moving the atoms mostly perpendicular to c, with 54% of its kinetic energy on Ba and 46% on Te (46% on Te2). Under 40 cm⁻¹ the fit can be off by tens of cm⁻¹, and can hide a weak instability. A mode can be low because its atoms are heavy, so these shares needn't show which atom is held most loosely.", "A separate calculation of its harmonic spectrum, by frozen waves, found no imaginary mode at its own wavevectors.", "The remaining notes are on the crystal's structure and ground state.", "Another structure of this formula, one from Alexandria in space group R-3m, lies 18 meV per atom below the crystal."]}, "run_times": {"this_property": ["Drawing of randomly displaced supercells: 1 s on 4 vCPUs (Intel Xeon).", "r²SCAN+rVV10 single point, 70 runs: from 5 s (24 atoms, 2×2×2 k-mesh) to 29 s (32 atoms, 12 k-points) on 16 vCPUs, summing to 12 min.", "r²SCAN+rVV10 single point, 30 runs: from 12 s (16 atoms, 2×2×2 k-mesh) to 63 s (32 atoms, 4 k-points) on 4 vCPUs (Intel Xeon), summing to 14 min.", "r²SCAN DFPT permittivity and Born charges with their ground state (4 atoms, 96 k-points, further k-points of its own for the field's response): 36 s on 4 vCPUs (Intel Xeon).", "phono3py and FourPhonon, phonon Boltzmann transport with three-phonon scattering and randomly sampled four-phonon processes, after a fit of force constants to given forces (4 atoms, 3,757 three-phonon q-points): 2.8 min on 16 vCPUs (AMD EPYC).", "Together these used 4.9 vCPU-hours."]}}